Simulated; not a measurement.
{"step": "CH2NC* → CH2* + CN*", "face": "β-Mo₂N(001)", "about": "Part of a network of reactions for the thermal atomic layer deposition of Mo2N on itself. The slab was cut from the crystal at rev-vdW-DF2's lattice (a = 4.244, c = 7.987 Å), and is 10.3 Å thick, with its lowest 67% of atoms held and Mo and N outermost. In rev-vdW-DF2 it had the lowest surface energy of 12 endings with the film's own formula, of 8 low-index faces that aren't polar, each in its smallest cell. In rev-vdW-DF2's tests of this slab with Cl, CO and an adatom, a finer k-mesh than the energies' moved an energy of adsorption by up to 0.03 eV (1.3%), a wider cell (where the site was the same) by 0.01 eV (0.4%), and more held layers by 0.01 eV (0.6%), where the percentages are of those energies' mean size. In rev-vdW-DF2 3.5% of the bulk crystal's phonon modes are imaginary, down to 125i cm⁻¹, so it may distort, though this slab didn't. By that functional's static energies this ending would take up more N wherever the film is stable, so a lone fragment here binds to a face that would probably be partly covered. Vibrations are taken on a rigid slab, so by the reduced mass the stretch of a bond to one of its N, other than H's, can be a quarter or more too low. The film is taken to be this form of the crystal, though it may grow in another, or be amorphous.", "method": "Plane-wave PAW DFT in our DFT code. rev-vdW-DF2 made the structures and vibrations, from starts that learned potentials proposed, and r²SCAN+rVV10, optB88-vdW and RPBE are single points on those structures. optB88-vdW is close kin to rev-vdW-DF2, so their agreement shows little, and RPBE has no dispersion, so it binds large fragments too weakly. A star marks what is adsorbed. Each fragment is alone in its cell on a clean face, where a film that grows is crowded and rough. Energies are electronic, with no zero-point energy unless they say so. The slab is Mo72N36, with its lowest 72 atoms held, in a cell of 1.08 nm² by 25 Å, with a dipole correction. Its k-mesh is 2×2 shifted for structures and 3×3 shifted for energies, which are extrapolated from a Gaussian smearing of 0.2 eV. Each energy had a search for lower electronic states. rev-vdW-DF2's also tested for a magnet, and the other methods have spin only where it found one. Wavenumbers are with the slab held still, so by the reduced mass the stretch of a bond to one of its atoms is too low, by up to about half where that atom is much the lighter. Reactants and products are each at their lowest found, and apart, from runs that aren't among those timed here. Atoms count as bonded within 1.22 times the sum of their covalent radii plus 0.1 Å, and hollows of different stacking aren't told apart.", "search": "The learned potential PET-MAD began 18 scans and 40 guesses with the bonds half made, and refined the lowest, which it also tried at 24 other places. Another learned potential climbed from 32 copies of the lowest tops. DFT tried 2 of the lowest paths, and a lower one may exist. Moves between sites and conformers are taken to be faster than the step. One calculator jumped between all these structures, which is the likely cause of any warning on its trajectory's energy.", "known_errors": ["Against 15 barriers of small molecules on Ru, Rh, Ir and NiAl, derived from measurements (three are those of functionals that match molecular beams, one of them RPBE), the mean absolute error was 0.41 eV (46% of the mean size) in rev-vdW-DF2, 0.50 (55%) in r²SCAN+rVV10, 0.35 (39%) in optB88-vdW and 0.16 (18%) in RPBE. On average rev-vdW-DF2 put the 7 from the gas 0.56 eV (77%) too low, the 5 splittings on the surface 0.29 eV (31%) too low and the 3 recombinations 0.28 eV (22%) too high. In rev-vdW-DF2, 29 differences between them of over 0.2 eV (0.87 on average) were 58% off, and 86% had the right sign. So rev-vdW-DF2 missed our pass mark (0.2 eV and 25%, with differences under 50% off and 85% right in sign). RPBE met it. Trends between faces are barely tested. No measured case had a halogen, a precursor or a large ligand, or was on Mo or a silicide.", "A random 162 steps were searched again on PET-MAD alone, about three times as hard and from another seed. In rev-vdW-DF2 its top was over 0.1 eV lower (about 14% of a typical barrier) in 24, and that much higher in 11. Only 10 of the lower ones were converged saddles that lead to the products, and those were at most 0.5 eV lower.", "As a test of the program alone, VASP made r²SCAN+rVV10 single points on the same structures for 1099 steps of smaller fragments without spin. Its barriers differed from our DFT code's by a mean 0.004 eV (0.6% of their mean size), and by at most 0.03."], "outcome": "The top is a saddle that was converged on DFT's forces, with a negative curvature along its mode. DFT relaxations from its two sides gave the structures before and after it. Those could stop at 0.05 eV/Å, so either may be a shelf and no true minimum.", "top_above_the_reactants_eV": {"rev-vdW-DF2": 1.18, "r²SCAN+rVV10": 1.23, "optB88-vdW": 1.13, "RPBE": 1.14, "range": "0.10 eV, 9% of their mean size (0.10 eV without RPBE)"}, "reaction_energy_eV": {"rev-vdW-DF2": -0.35, "r²SCAN+rVV10": -0.42, "optB88-vdW": -0.3, "RPBE": -0.26, "range": "0.16 eV, 48% of their mean size (0.12 eV without RPBE)", "signs": "agree"}, "rates": {"about": "By transition-state theory, at kT/h over the highest in free energy of the top and the two sides, with no tunnelling, diffusion or count of equivalent paths. Where two fragments meet, a constant is per site, and is to be multiplied by both coverages. The adsorbate's atoms vibrate harmonically on a rigid slab, with imaginary modes and those under 50 cm⁻¹ raised to that, which understates the entropy of what is loosely bound.", "°C": [200, 300, 400], "forward": {"rev-vdW-DF2_zero_point_change_to_the_top_eV": -0.12, "rev-vdW-DF2_prefactor_over_the_top_at_300_°C_per_s": "2.1e+13", "log10_rate_constant_per_s": {"rev-vdW-DF2": [1.9, 4.0, 5.4], "r²SCAN+rVV10": [1.4, 3.6, 5.1], "optB88-vdW": [2.4, 4.4, 5.8], "RPBE": [2.3, 4.3, 5.7], "range": [1.0, 0.8, 0.7], "range_without_RPBE": [1.0, 0.8, 0.7]}}, "backward": {"rev-vdW-DF2_zero_point_change_to_the_top_eV": 0.06, "rev-vdW-DF2_prefactor_over_the_top_at_300_°C_per_s": "9.4e+12", "log10_rate_constant_per_s": {"rev-vdW-DF2": [-4.0, -1.1, 1.1], "r²SCAN+rVV10": [-5.2, -2.0, 0.2], "optB88-vdW": [-2.8, -0.1, 1.9], "RPBE": [-2.6, 0.1, 2.1], "range": [2.6, 2.1, 1.9], "range_without_RPBE": [2.4, 1.9, 1.7]}}}, "in_rev-vdW-DF2": {"apart": {"CH2NC*": "C to 4 Mo; N to 2 Mo; C to 1 Mo", "CH2*": "C to 4 Mo; H to 1 Mo", "CN*": "C to 4 Mo; N to 2 Mo"}, "along_the_path": {"before": {"eV_against_the_top_on_the_structures_mesh": -1.16, "parting_N2–C3_Å": 1.42, "bonded": "C to 4 Mo; N to 2 Mo; C to 1 Mo"}, "top": {"eV_against_the_top_on_the_structures_mesh": 0.0, "parting_N2–C3_Å": 2.22, "bonded": "C to 4 Mo; N to 2 Mo; C to 1 Mo"}, "after": {"eV_against_the_top_on_the_structures_mesh": -1.36, "parting_N2–C3_Å": 3.79, "bonded": "C to 4 Mo (×2); N to 2 Mo; H to 1 Mo"}}, "at_the_top": {"bonds_to_the_slab_Å": {"C1–Mo(s)": [2.15, 2.21, 2.44, 2.48], "N2–Mo(s)": [2.17, 2.39], "C3–Mo(s)": [2.01]}, "own_bonds_Å": {"C1–N2": 1.28, "C3–H4": 1.1, "C3–H5": 1.1}, "bader_charge_e": -1.41, "bader_charges_e": {"C1": -0.01, "N2": -1.12, "C3": -0.34, "H4": 0.04, "H5": 0.03}, "work_function_eV": {"clean": 4.15, "with_it": 4.27}, "d_band_centre_of_the_bonded_atoms_when_clean_eV": -0.3, "largest_move_of_a_slab_atom_Å": 0.19, "wavenumbers_cm-1": "268i 163 214 288 326 339 425 537 580 636 847 1325 1387 2956 3040", "structure_Å": "C1 0.00 0.00 0.81; N2 -0.17 1.11 1.43; C3 1.73 2.19 1.76; H4 2.23 1.49 2.44; H5 1.30 3.05 2.29; Mo(s) 1.47 1.73 -0.18; Mo(s) -1.45 -1.27 -0.27; Mo(s) 1.40 -1.24 -0.25; Mo(s) -1.47 1.66 -0.22"}}, "doubts": ["Some of these results are doubtful; see the notes after them."], "notes_on_the_results": {"doubts": ["CH2NC* had the program's warning on its electronic state: density in vacuum."]}, "run_times": ["a search for a fragment's poses with the learned potential PET-MAD (113 atoms): 869 s on 16 vCPUs (Intel Xeon).", "a search for a step's saddles with the learned potential PET-MAD (113 atoms): 949 s on 16 vCPUs (AMD EPYC).", "rev-vdW-DF2 search for a saddle and its ends in our DFT code, with the learned potential PET-MAD choosing the steps (113 atoms): 1,073 s on 16 vCPUs (AMD EPYC).", "rev-vdW-DF2 relaxation of a slab in our DFT code (108 atoms): 56 s on 16 vCPUs (AMD EPYC).", "rev-vdW-DF2 single point on a slab in our DFT code, with a search for lower electronic states, 3 runs (108 to 113 atoms): 35 to 694 s each on 16 vCPUs (AMD EPYC, Intel Xeon).", "r²SCAN+rVV10 single point on a slab in our DFT code, with a search for lower electronic states, 2 runs (108 to 113 atoms): 332 to 831 s each on 16 vCPUs (Intel Xeon).", "optB88-vdW single point on a slab in our DFT code, with a search for lower electronic states, 2 runs (108 to 113 atoms): 113 to 247 s each on 16 vCPUs (Intel Xeon).", "RPBE single point on a slab in our DFT code, with a search for lower electronic states, 2 runs (108 to 113 atoms): 63 to 180 s each on 16 vCPUs (AMD EPYC, Intel Xeon).", "searches for saddles and their ends with a learned potential, and not DFT (113 atoms): 26 s on one shared H100.", "rev-vdW-DF2 force constants of an adsorbate by finite differences in our DFT code (113 atoms): 853 s on 16 vCPUs (AMD EPYC)."]}